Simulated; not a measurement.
{"formula": "KSrAsCl6", "space_group": "P312", "property": "spin–orbit splittings at the band edges", "method": {"name": "r²SCAN with spin–orbit coupling", "program": "dft", "known_error": "In our tests on 11 semiconductors with no atom heavier than tellurium, r²SCAN's split-off energies were typically 5% under the measured ones (in Carrier and Wei, arXiv:cond-mat/0403409), while its gaps are usually too narrow, and its spin splittings have had only one test against measurement (Sakano et al., arXiv:1205.3005)."}, "notes": ["The bands, and so the gap, were made self-consistent with spin–orbit coupling, with no atom moved.", "Coordinates of k are in the reciprocal axes of the conventional cell.", "The remaining notes are on the crystal's structure and ground state.", "The gap of a halide in r²SCAN+rVV10 is typically 25 to 35% too narrow, by our tests."], "values": {"r²SCAN_gap_without_the_coupling_eV": 3.83, "r²SCAN_gap_with_the_coupling_eV": 3.72, "valence_top_at": "A", "conduction_bottom_at": "near k = (0.33, 0.33, 0.25)", "valence_spin_splitting_meV": 0, "valence_spin_splitting_coefficient_α_eV_Å": "under 0.05", "conduction_spin_splitting_meV": 180}, "structure": {"cell": {"a": 7.049, "c": 6.383}, "sites": [["K", "1a", 0, 0, 0], ["Sr", "1d", "1/3", "2/3", 0.5], ["As", "1f", "2/3", "1/3", 0.5], ["Cl", "6l", 0.3834, 0.0393, 0.7298]], "relaxed_in": "r²SCAN+rVV10", "starting_structure": "a calculated one from the Alexandria database"}, "ground_state": {"method": "r²SCAN+rVV10", "program": "dft", "energy_above_hull_meV_per_atom": 85, "magnetic_order": "none"}, "notes_on_the_results": {"notes": ["Without the coupling, neither edge is a threefold level that lies clear of the other bands, so no split-off energy is given.", "Spins at the valence edge: the band's two branches lie within 1 meV of each other. Near A they have no splitting that is linear in k, or one with a coefficient under 0.05 eV Å. The fit gives about 0.019, which is too small to be resolved here.", "Spins at the conduction edge: the band's two branches lie 175 meV apart, with their spins along [0 0 1]. The edge is a valley away from the k-points at which time reversal makes them meet, so it has no linear coefficient. Of such points the band comes nearest to the edge at A, 111 meV higher, near which its branches part by 2αk, with α of 0.19 eV Å along [0 0 1] and 0.08 across it."]}, "run_times": {"this_property": ["r²SCAN single point, 2 runs (9 atoms): 11 s (4×4×4 k-mesh) and 27 s (150 k-points) on 4 vCPUs (Intel Xeon).", "r²SCAN single point with band energies, 3 runs (9 atoms, 4×4×4 k-mesh): from 12 s (bands at 49 k-points) to 26 s (bands at 17 k-points) on 4 vCPUs, summing to 58 s.", "r²SCAN+SOC single point with band energies (9 atoms, 4×4×4 k-mesh, with a search for the band edges over many further k-points): 35 s on 16 vCPUs (Intel Xeon).", "Together these used 16 vCPU-minutes."]}}